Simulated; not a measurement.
{"formula": "Pr3Rh4Pb13", "space_group": "Pm-3n", "property": "orbital make-up of the electronic states", "method": {"name": "r²SCAN, with Löwdin's projections of the states", "program": "our DFT code", "known_error": "In our tests on 61 crystals, our DFT code and VASP agreed within 0.05 eV on a centre and 1 point on a share nine times in ten, but another choice of orbitals often changes a share by 10 to 60% of itself, and typically moves a centre by 0.1 eV, or by 0.3 for an early metal's d and 0.7 for a metal's p."}, "notes": ["Our DFT code projects the states on free atoms' orbitals, made orthogonal by Löwdin's method, and our own script averages over energy, so counts and shares are approximate.", "A shell's centre is the mean energy of the middle 80% of its filled states, over all its element's atoms, and its marks are the means around their 10% and 90% points. Its count includes its share of the bonds, so a formally empty shell has one too.", "Energies are from the Fermi level, and states are counted down to −12 eV, or −17 for Pr 5d, Pb 6s and Pb 6p. A shell may have gaps between its marks, so its centre is a mean and needn't be a level. Weight in a distant band can pull a mark far out, and the centre too.", "Densities of states are of both spins, and are converged to about 5%, except beside narrow peaks and in dips. Those at the Fermi level are averaged over about 0.1 eV, so beside a steep edge they take in its tail.", "The rest of the states lies in shells that aren't named, such as most elements' outer s, or in no orbital, as between the atoms. Most metals' empty p shells aren't projected on, so their neighbours' counts and shares take in part of that weight.", "The d shell of Pr is wide enough to take in part of the neighbours' states, so its weight in the filled states and at the Fermi level can be too high.", "These states are calculated without spin–orbit coupling, which would split Pb 6p.", "The remaining notes are on the crystal's structure and ground state.", "Pr is calculated as trivalent, with its 4f electrons held in the core, so their moment and levels are left out. Its PAW file is pslibrary's, regenerated with an added f projector that was set by agreement with VASP.", "The ground state's values with spin–orbit coupling are our DFT code's without it, plus the changes that VASP finds in r²SCAN, since our DFT code can't add it with our PAW files that hold 4f electrons in the core."], "values": {"filled_shells": {"Pr 5d": {"electrons_per_atom": 2.1, "centre_eV": -2.44, "lower_mark_eV": -7.7, "upper_mark_eV": -0.5}, "Rh 4d": {"electrons_per_atom": 8.4, "centre_eV": -2.52, "lower_mark_eV": -3.9, "upper_mark_eV": -1.2}, "Pb 6s": {"electrons_per_atom": 1.6, "centre_eV": -8.71, "lower_mark_eV": -10.7, "upper_mark_eV": -4.4}, "Pb 6p": {"electrons_per_atom": 2.4, "centre_eV": -2.79, "lower_mark_eV": -7.2, "upper_mark_eV": -0.7}}, "states_at_the_fermi_level_per_eV_per_atom": 0.36, "mean_states_per_eV_per_atom_in_ranges_from_the_fermi_level": {"−1.5 to 0 eV": 0.58, "−0.3 to 0 eV": 0.35, "0 to 0.3 eV": 0.43, "0 to 1.5 eV": 0.57}, "shares_at_the_fermi_level_percent": {"Pb 6p": 46, "Rh 4d": 22, "Pr 5d": 17, "Pb 6s": 11, "the rest": 5}, "states_at_the_fermi_level_per_eV_per_atom_of_its_element": {"Pr 5d": 0.4, "Rh 4d": 0.4, "Pb 6s": 0.062, "Pb 6p": 0.25}}, "structure": {"cell": {"a": 10.087}, "sites": [["Pr", "6c", 0.25, 0, 0.5], ["Rh", "8e", 0.25, 0.25, 0.25], ["Pb", "2a", 0, 0, 0], ["Pb", "24k", 0, 0.155, 0.3068]], "relaxed_in": "r²SCAN", "starting_structure": "a calculated one from the Materials Project"}, "ground_state": {"method": "r²SCAN", "program": "our DFT code", "energy_above_hull_meV_per_atom": 0, "magnetic_order_without_4f_moments": "none"}, "notes_on_the_results": {"notes": ["Within 1.5 eV of the Fermi level the density of states, per eV and atom and averaged over about 0.1 eV, is highest (1.20) at the lower end of that range. Within 1.5 eV of the Fermi level it is lowest (0.29) at −0.10 eV."]}, "run_times": {"this_property": ["Our DFT code, r²SCAN single point with density of states (40 atoms, 4×4×4 k-mesh, 7×7×7 k-mesh for the density of states): 2.2 min on 16 vCPUs (Intel Xeon)."]}}